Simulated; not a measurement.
{"formula": "SrSeO4", "space_group": "I4_1/a", "property": "Bader charges", "method": {"name": "r²SCAN, with Bader's analysis of the density", "program": "our DFT code", "known_error": "In our tests on over 100 crystals, our DFT code's and VASP's mean charges of an element differed by 0.01 e in the median, and by about 0.3 e at most, in perchlorates, where our DFT code's match a calculation with all the electrons."}, "notes": ["A Bader charge is not an oxidation state: in a salt it's usually smaller, and in an alloy it also counts how the atoms share the space.", "Our own script averages the atoms' charges, and gives any maximum of the density on a bond between two like atoms of a non-metal or metalloid to those atoms.", "The remaining notes are on the crystal's structure and ground state.", "The gap in r²SCAN is typically 20 to 30% too narrow, by our tests."], "structure": {"origin_choice": 2, "cell": {"a": 5.237, "c": 12.178}, "sites": [["Sr", "4a", 0, 0.25, 0.125], ["Se", "4b", 0, 0.25, 0.625], ["O", "16f", 0.1157, 0.0142, 0.6994]], "relaxed_in": "r²SCAN", "starting_structure": "a guess, made by putting other elements into another crystal's structure, and relaxing or resizing it with learned potentials"}, "values": {"mean_charges_e": {"Sr": 1.72, "Se": 3.01, "O": -1.18}, "mean_basin_volumes_Å3": {"Sr": 16.6, "Se": 7.5, "O": 14.8}}, "ground_state": {"method": "r²SCAN", "program": "our DFT code", "energy_above_hull_meV_per_atom": 9, "magnetic_order": "none"}, "notes_on_the_results": {"notes": ["The remaining notes are on the crystal's structure and ground state.", "The crystal lies 9 meV per atom above another structure of this formula, a measured one (COD 9014342) in space group P2_1/c."]}, "run_times": {"this_property": ["Our DFT code, r²SCAN single point with Bader charges (12 atoms, 245 k-points): 14 s on 4 vCPUs (AMD EPYC)."]}}